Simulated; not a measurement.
{"formula": "La2MgIr3Si4", "space_group": "P-4m2", "property": "optical response and colour of a metal", "method": {"name": "r²SCAN", "program": "dft", "known_error": "In our tests on 21 metals, its reflectance near 633 nm missed the measured one by 4 percentage points in the median, but by 19 to 28 in copper, TiN and AuAl₂, and in an earlier test by 38 in VN."}, "notes": ["The spectrum is that of independent particles, without local fields or spin–orbit coupling. The free electrons' damping isn't calculated, but taken as 0.1 eV. The transitions between bands are smeared by 0.1 eV, and their lifetimes, which would smooth peaks and dips, are left out.", "A reflectance is a flat surface's at normal incidence, and the colour is that of its mirror reflection in daylight. They and ε are means over polarisations. The film is free-standing and has that mean ε, and the sunlight is AM1.5G. The sphere is far smaller than the wavelength, and a value for a range is a mean over photon energy.", "r²SCAN misplaces the f levels of La, so the transitions from or to them are unreliable.", "The lowest plasmon is taken as the first energy at which ε₁ rises through zero with an ε₂ under 2, or under 5 if that zero is sharp. The strongest peak of energy loss can lie far higher. Over 8 eV ε₁ often grazes zero, so the plasmon can be many eV wide, and another zero could have counted. Its energy hasn't been tested against measurement."], "structure": {"cell": {"a": 4.248, "c": 10.194}, "sites": [["La", "2g", 0, 0.5, 0.2606], ["Mg", "1a", 0, 0, 0], ["Ir", "1b", 0.5, 0.5, 0], ["Ir", "2g", 0, 0.5, 0.6184], ["Si", "1c", 0.5, 0.5, 0.5], ["Si", "1d", 0, 0, 0.5], ["Si", "2g", 0, 0.5, 0.8557]], "relaxed_in": "r²SCAN", "starting_structure": "a calculated one from the Alexandria database"}, "values": {"unscreened_plasma_energy_of_free_electrons_eV": 3.8, "least_unscreened_plasma_energy_over_polarisations_eV": 2.22, "polarisation_of_plasmon_and_onset": "across c", "lowest_plasmon_eV": 15.98, "interband_onset_eV": null, "reflectance_percent": {"450 nm": 38, "550 nm": 47, "633 nm": 51, "650 nm": 54}, "permittivity_at_633_nm": {"ε1": -3.4, "ε2": 11}, "interband_ε2": {"0.5 eV": 59, "0.75 eV": 56, "1 eV": 35, "1.25 eV": 27, "1.5 eV": 21, "2 eV": 11, "3 eV": 9.5, "5 eV": 9.8}, "plasmonic_quality_−ε1/ε2_at_633_nm": 0.3, "colour_CIELAB": {"L*": 74, "a*": 1, "b*": 9, "C*": 9}, "sunlight_absorbed_by_an_opaque_piece_percent": 43, "daylight_through_a_10_nm_film_percent": 38, "width_of_hyperbolic_range_eV": 0.0, "absorption_of_a_small_sphere_in_water_um2_per_um3": {"400 to 700 nm": 22, "700 to 1350 nm": 6.1}, "mean_interband_ε2_from_800_to_2500_nm": 38}, "ground_state": {"method": "r²SCAN", "program": "dft", "energy_above_hull_meV_per_atom": 73, "magnetic_order": "none"}, "notes_on_the_results": {"notes": ["The free electrons' plasma energy is 3.80 eV (4.4 across c and 2.2 along c). The plasmon is given for light polarised across c, where the crystal conducts best. That polarisation's ε₁ first rises through zero at 2.10 eV, but with an ε₂ of 12 that is too damped to count as a plasmon. The lowest zero that is sharp, or has little loss, is the plasmon at 15.98 eV.", "For light polarised across c, the ε₂ of the transitions between bands is already over 1 at 0.3 eV, the lowest energy that is looked at, so no onset is given. A clear window, in which it stays under 1 just above the plasmon, is looked for only where the plasmon lies under 5 eV.", "At 633 nm, by axis, ε is −1.7 + 11i across c and −6.7 + 12i along c. Depending on the polarisation, it reflects 47% across c and 59% along c, a contrast of 13 points by the unrounded values.", "The absorption of a small sphere of it in water has no strong, clear peak between 0.5 and 5 eV. The sphere's plasmon needs ε₁ near −3.5 and a small ε₂.", "From 6.15 eV to 7.71 eV, ε₁ is negative for one polarisation and positive for another, and that is the widest of several such stretches. But to count as hyperbolic it has to be larger in size than ε₂ in both, and no such range is 0.05 eV wide. Within that stretch it comes nearest at 7.18 eV, where ε is 0.73 + 7.3i across c and −0.70 + 6.9i along c."]}, "run_times": {"this_property": ["r²SCAN single point with independent-particle optics (10 atoms, 294 k-points, 147-point k-mesh for the optics, 146 bands, k·p interpolation between the k-points): 92 s on 4 vCPUs (AMD EPYC)."]}}